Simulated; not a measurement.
{"formula": "TiFe6Si5", "space_group": "Immm", "property": "electric field gradients and quadrupole couplings", "method": {"name": "r²SCAN", "program": "dft", "known_error": "In our tests on 74 crystals, 83 quadrupole couplings of various elements lay typically 10% from the measured ones, and within 25% four times in five, though small ones can be far off."}, "notes": ["The gradients are for atoms at rest. Vzz is the tensor's principal value of largest size. A coupling is the size of eQVzz/h, for the isotope's tabulated quadrupole moment Q (Stone, IAEA, INDC(NDS)-0833, 2021). A site's number counts its element's sites in the structure's order."], "caution": "The crystal's structure or ground state is in some doubt; see the notes after the results.", "values": {"sites": {"Ti": {"Vzz_1e21_V_per_m2": -0.29, "asymmetry": 0.37, "Vzz_axis": "along c", "isotope": "49Ti", "quadrupole_coupling_size_MHz": 1.72, "highest_NQR_line_MHz": 0.364}, "Fe1": {"Vzz_1e21_V_per_m2": -0.83, "asymmetry": 0.63}, "Fe2": {"Vzz_1e21_V_per_m2": 0.65, "asymmetry": 0.0}, "Si1": {"Vzz_1e21_V_per_m2": -3.16, "asymmetry": 0.45}, "Si2": {"Vzz_1e21_V_per_m2": 0.06, "asymmetry": 0.15}, "Si3": {"Vzz_1e21_V_per_m2": 1.64, "asymmetry": 0.13}}}, "structure": {"cell": {"a": 3.896, "b": 5.516, "c": 11.726}, "sites": [["Ti", "2a", 0, 0, 0], ["Fe", "4h", 0, 0.2399, 0.5], ["Fe", "8l", 0, 0.2552, 0.17], ["Si", "2d", 0.5, 0, 0.5], ["Si", "4i", 0, 0, 0.3319], ["Si", "4j", 0.5, 0, 0.165]], "relaxed_in": "r²SCAN", "starting_structure": "a guess, made by putting other elements into another crystal's structure, and relaxing or resizing it with learned potentials"}, "ground_state": {"method": "r²SCAN", "program": "dft", "energy_above_hull_meV_per_atom": 0, "magnetic_order": "none"}, "notes_on_the_results": {"notes": ["At Fe1, Fe2, Si1, Si2 and Si3, a coarser mesh of k-points may change the gradient by up to a quarter, or by 0.04 × 10²¹ V/m² where it is small.", "The remaining notes are on the crystal's structure and ground state.", "The ground state's bands, in r²SCAN, touch or overlap only slightly, and that functional can close a real gap."]}, "run_times": {"this_property": ["r²SCAN single point with electric field gradients (12 atoms, 1,536 k-points): 15 s on 16 vCPUs (AMD EPYC).", "r²SCAN single point with electric field gradients (12 atoms, 648 k-points): 24 s on 4 vCPUs (AMD EPYC).", "Together these used 5.6 vCPU-minutes."]}}